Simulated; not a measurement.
{"material": "amorphous SiO₂/largely crystalline HfO₂ with an oxide layer of 50% Mg and 50% Nb, at 10.9×10¹⁴ cations/cm²", "family": "thinner and thicker dipole layers between amorphous silica and largely crystalline hafnia", "design": {"dopant": "Mg", "codopant": "Nb", "share": 50, "cations": 12}, "added_cations_1e14_per_cm2": {"Mg": 5.44, "Nb": 5.44}, "method": "Learned potentials made this structure. NEP89 quenched the two films, and PET-MAD relaxed them, and then, with every mass set to 25 u, melted the middle of the stack at 5000 K, held it at 3200 K for 4.5 ps, cooled it to 1400 K in 9 ps and then to 100 K, and relaxed it. r²SCAN at 500 eV (PAW, Γ point, dipole correction) then relaxed it for up to 12 steps, towards 0.12 eV/Å. Atoms tagged 0 stayed where the potentials put them, and those tagged 2 moved as one body. The undoped stacks' and crystalline oxides' values were calculated beforehand in the DFT code, with the same PAW files. A threshold shift is the vacuum step of a blank, which is the same stack with a layer of HfO₂, less this stack's. The blank's layer has as many cations as this one. What HSE06 adds to the blank is taken from a blank with eight. No cell was tested for whether bonds still join the silica to the hafnia.", "check_against_measurements": "At this dose the method failed its check. With La, Al and Y, mean shifts from the blank were 0.37 V off, where predicting no shift gives 0.29, though the three came out in the measured order. From the stack with no layer, which wasn't the check's zero, they were 0.20 V off. The measured values were interpolated or scaled from other doses, and the other elements and quantities are unchecked at this one. Measured with Mg alone, in other stacks: −0.2 V (Ritzenthaler et al., ICICDT 2015) and −0.5 V (Sato et al., VLSI Symposium 2008), both at unknown doses. No measured shift was compared for Nb.", "limits": "There is no silicon channel, gate metal or fixed charge, and the layer was put at the interface by hand. The potentials have no explicit long-range electrostatics. PET-MAD's energies favour large dipoles more than r²SCAN's do, so it probably exaggerates differences between layers. The slab's free faces can set its gap. The melt's height is fixed by an assumed volume for each oxide, which the added thickness mostly repeats.", "note": "This is one small glass. Its step scatters from glass to glass by 0.6 to 1.2 V, depending on the layer, so only the mean of many is a prediction. A state's shares are as the DFT code divides it among the atoms, and another division would give other shares.", "zero_of_the_shifts": "The blank only adds HfO₂ to HfO₂, which should shift nothing, yet its vacuum step lies 0.41 ± 0.05 V from that of the stack with no layer, for an unknown cause. So the zero of these shifts is unsure by about that much, and those from the blank were mostly more negative than the measured ones. This layer's mean shift is negative from the blank and positive from the stack with no layer, so the calculation doesn't show which way it moves a threshold.", "threshold_shift_of_all_cells_V": {"mean": -0.16, "standard_error": 0.075, "cells": 128, "mean_from_the_stack_with_no_layer": 0.25}, "r2SCAN": {"vacuum_step_hafnia_less_silica_eV": -2.536, "slab_gap_eV": 2.213, "highest_filled_state_shares": {"O": 0.95, "Si": 0.04, "Hf": 0.0, "Mg": 0.01, "Nb": 0.0}, "lowest_empty_state_shares": {"O": 0.29, "Si": 0.0, "Hf": 0.05, "Mg": 0.01, "Nb": 0.65}, "threshold_shift_V": 0.793, "largest_force_left_eV_per_angstrom": 0.111, "dopants": {"Mg": {"effective_coordination_number": 4.83, "oxygen_bond_angstrom": 2.052, "share_of_its_oxygens_on_Si": 0.41, "share_of_its_oxygens_on_Hf": 0.52}, "Nb": {"effective_coordination_number": 4.75, "oxygen_bond_angstrom": 1.938, "share_of_its_oxygens_on_Si": 0.33, "share_of_its_oxygens_on_Hf": 0.48}}, "Si_O_Si_bridges": 39, "oxygens_on_one_Si": 18, "O_O_bonds": 0}, "structure_from_the_learned_potentials": {"cell_angstrom": [10.5, 10.5, 30.0], "elements": "O O O O Si O O Si Si Si O O Si O O O O Si Si O O O O O Si Si O Si O O O O O Si Si Si O Si Si Si Si O O O O O O Si O O O O O O O O O O Si Si Si O O Si O O Si O O O Si O O O O O Hf O O Hf O O O O Hf O O O O O O O Hf O Hf O Hf O O Hf O O Hf Hf Hf Hf O Hf Hf O O Hf O O Hf O O O O O O Hf Hf O Hf O O O O O Hf Hf Hf O O Hf O Hf O O Hf O O O Mg O O O Nb Mg Mg O O O O O Nb O Nb O O O Mg O O O Mg O O O O Mg Nb Nb Nb O O", "tags": "101101000001100010010001011001010111111110001101100101011110111010010001211112222122122111112211122211121112211212122121211121121212222212211222111111111111111111111111111111111", "positions_angstrom": [[2.08, 5.947, 10.404], [8.428, 9.501, 7.431], [1.192, 2.568, 9.592], [3.852, 9.408, 15.65], [6.46, 1.243, 5.955], [8.111, 7.366, 14.509], [7.334, 5.438, 5.672], [0.918, 10.482, 6.469], [5.293, 10.36, 8.2], [8.407, 6.592, 6.13], [3.147, 2.494, 6.038], [2.583, 9.553, 13.219], [7.831, 8.195, 11.381], [2.041, 4.934, 6.008], [6.105, 4.55, 7.922], [6.341, 0.931, 7.547], [5.222, 0.069, 9.795], [0.314, 2.493, 8.282], [7.405, 8.448, 8.127], [1.748, 9.907, 10.452], [0.814, 1.424, 7.192], [8.409, 8.034, 5.3], [5.873, 8.886, 7.738], [4.592, 5.167, 10.2], [0.693, 5.272, 6.876], [3.288, 5.242, 11.177], [5.081, 1.62, 11.924], [3.574, 0.929, 6.083], [9.287, 2.164, 8.675], [3.05, 3.663, 11.65], [3.861, 0.274, 7.559], [2.089, 1.362, 12.173], [2.281, 0.068, 5.571], [0.607, 9.448, 9.325], [2.72, 10.082, 14.773], [5.151, 8.524, 16.07], [9.849, 8.079, 16.35], [0.744, 6.376, 9.621], [9.02, 1.244, 9.98], [9.57, 5.494, 11.732], [1.639, 10.275, 12.054], [7.872, 6.982, 7.622], [10.147, 10.115, 5.521], [5.003, 0.852, 5.285], [8.204, 9.627, 12.066], [0.323, 7.924, 9.781], [0.218, 3.897, 7.541], [5.814, 1.442, 10.448], [0.17, 9.976, 12.617], [9.927, 5.966, 6.105], [1.153, 6.205, 8.104], [6.602, 7.582, 12.255], [7.592, 0.254, 5.295], [6.414, 9.357, 16.531], [3.555, 4.084, 8.049], [5.303, 2.722, 9.621], [3.274, 5.99, 12.619], [6.336, 5.45, 13.828], [0.641, 8.919, 16.818], [6.264, 4.364, 6.29], [6.634, 7.029, 13.815], [9.762, 10.321, 9.624], [9.987, 5.472, 10.141], [4.898, 4.13, 8.962], [7.416, 1.266, 10.341], [6.743, 2.852, 5.84], [3.355, 4.049, 6.423], [8.339, 4.586, 12.237], [0.94, 9.397, 7.673], [4.732, 4.597, 5.735], [8.635, 9.6, 5.822], [7.542, 8.34, 9.784], [4.567, 9.601, 22.9], [7.918, 9.505, 19.146], [0.284, 2.592, 19.272], [5.726, 3.115, 19.242], [1.662, 6.175, 20.479], [7.336, 0.854, 24.659], [2.038, 9.599, 22.693], [0.796, 2.601, 24.282], [7.336, 7.857, 24.671], [0.043, 9.955, 18.004], [7.336, 4.35, 24.666], [4.893, 4.355, 24.708], [4.351, 1.138, 19.149], [4.893, 7.849, 24.71], [4.572, 2.603, 22.894], [8.68, 7.875, 21.047], [8.46, 0.724, 21.029], [6.082, 7.708, 20.745], [0.542, 4.527, 20.975], [3.25, 7.824, 20.948], [6.041, 2.602, 24.288], [9.815, 9.6, 22.902], [4.661, 7.495, 19.288], [3.724, 4.384, 17.076], [7.383, 2.413, 20.56], [4.894, 0.853, 24.71], [7.287, 6.11, 22.71], [6.04, 9.601, 24.291], [6.828, 4.1, 16.359], [3.194, 6.102, 19.077], [7.525, 3.921, 13.954], [0.791, 6.102, 24.284], [1.702, 2.881, 20.713], [2.3, 9.665, 20.488], [3.251, 0.916, 21.064], [3.453, 7.851, 23.179], [6.036, 6.102, 24.291], [9.169, 4.326, 14.976], [4.746, 3.113, 14.313], [8.7, 7.853, 23.193], [3.13, 4.383, 21.038], [7.286, 9.603, 22.706], [7.506, 6.266, 20.543], [4.57, 6.103, 22.891], [10.148, 4.355, 24.713], [0.821, 5.586, 18.679], [2.089, 7.854, 24.657], [2.614, 0.065, 18.638], [9.816, 6.105, 22.898], [1.041, 1.335, 18.011], [9.738, 9.486, 19.995], [2.91, 2.616, 19.096], [3.456, 4.352, 23.176], [4.614, 1.679, 17.133], [1.329, 9.941, 15.684], [2.043, 2.604, 22.693], [8.309, 5.626, 18.708], [2.09, 4.348, 24.65], [6.685, 9.67, 20.619], [3.458, 0.852, 23.177], [8.704, 4.353, 23.191], [10.149, 0.853, 24.711], [9.819, 2.605, 22.899], [0.795, 9.599, 24.283], [2.16, 3.667, 14.271], [8.706, 0.852, 23.188], [2.089, 0.849, 24.647], [5.84, 5.665, 19.279], [2.214, 6.002, 17.203], [2.04, 6.108, 22.698], [10.147, 7.85, 24.715], [7.292, 2.607, 22.704], [4.11, 4.316, 19.267], [2.926, 6.368, 15.284], [8.205, 2.994, 18.766], [5.9, 1.047, 20.582], [6.977, 4.29, 18.124], [8.131, 8.959, 15.914], [0.858, 2.905, 11.438], [1.938, 2.374, 16.487], [10.344, 2.032, 13.903], [3.206, 1.158, 14.56], [5.487, 7.716, 14.695], [0.51, 6.959, 14.019], [3.757, 2.836, 16.016], [7.599, 1.941, 13.485], [0.268, 3.132, 15.332], [1.765, 7.93, 17.378], [8.946, 10.123, 14.572], [0.782, 8.14, 20.258], [9.865, 4.349, 19.281], [0.807, 5.067, 15.961], [8.142, 4.345, 21.054], [4.675, 7.548, 17.313], [9.762, 8.392, 13.443], [0.413, 4.853, 12.439], [4.834, 9.571, 19.51], [9.111, 7.152, 11.853], [10.062, 2.115, 16.669], [9.686, 6.285, 15.433], [3.638, 2.346, 12.932], [1.909, 5.701, 13.957], [8.97, 0.713, 13.112], [0.646, 0.331, 20.484], [9.661, 1.742, 11.391]]}, "structure_after_r2SCAN": {"cell_angstrom": [10.5, 10.5, 30.0], "elements": "O O O O Si O O Si Si Si O O Si O O O O Si Si O O O O O Si Si O Si O O O O O Si Si Si O Si Si Si Si O O O O O O Si O O O O O O O O O O Si Si Si O O Si O O Si O O O Si O O O O O Hf O O Hf O O O O Hf O O O O O O O Hf O Hf O Hf O O Hf O O Hf Hf Hf Hf O Hf Hf O O Hf O O Hf O O O O O O Hf Hf O Hf O O O O O Hf Hf Hf O O Hf O Hf O O Hf O O O Mg O O O Nb Mg Mg O O O O O Nb O Nb O O O Mg O O O Mg O O O O Mg Nb Nb Nb O O", "tags": "101101000001100010010001011001010111111110001101100101011110111010010001211112222122122111112211122211121112211212122121211121121212222212211222111111111111111111111111111111111", "positions_angstrom": [[2.128, 6.062, 10.39], [8.428, 9.501, 7.431], [1.196, 2.57, 9.587], [4.022, 9.528, 15.526], [6.46, 1.243, 5.955], [8.235, 7.412, 14.441], [7.334, 5.438, 5.672], [0.918, 10.482, 6.469], [5.293, 10.36, 8.2], [8.407, 6.592, 6.13], [3.147, 2.494, 6.038], [2.753, 9.592, 13.084], [7.931, 8.21, 11.339], [2.041, 4.934, 6.008], [6.105, 4.55, 7.922], [6.341, 0.931, 7.547], [5.22, 0.067, 9.793], [0.314, 2.493, 8.282], [7.405, 8.448, 8.127], [1.816, 9.885, 10.381], [0.814, 1.424, 7.192], [8.409, 8.034, 5.3], [5.873, 8.886, 7.738], [4.657, 5.238, 10.136], [0.693, 5.272, 6.876], [3.348, 5.312, 11.087], [5.143, 1.644, 11.892], [3.574, 0.929, 6.083], [9.287, 2.164, 8.675], [3.089, 3.725, 11.498], [3.861, 0.274, 7.559], [2.195, 1.39, 12.052], [2.281, 0.068, 5.571], [0.622, 9.449, 9.305], [2.891, 10.156, 14.617], [5.283, 8.588, 15.916], [10.039, 8.113, 16.213], [0.764, 6.405, 9.613], [9.029, 1.232, 9.957], [9.643, 5.512, 11.726], [1.754, 10.298, 11.961], [7.872, 6.982, 7.622], [10.147, 10.115, 5.521], [5.003, 0.852, 5.285], [8.333, 9.616, 12.069], [0.301, 7.936, 9.77], [0.218, 3.897, 7.541], [5.838, 1.438, 10.412], [0.304, 10.04, 12.578], [9.927, 5.966, 6.105], [1.153, 6.205, 8.104], [6.701, 7.574, 12.175], [7.592, 0.254, 5.295], [6.549, 9.354, 16.475], [3.555, 4.084, 8.049], [5.318, 2.727, 9.609], [3.426, 6.035, 12.524], [6.461, 5.494, 13.815], [0.831, 8.969, 16.627], [6.264, 4.364, 6.29], [6.764, 7.062, 13.733], [9.793, 10.323, 9.626], [10.059, 5.442, 10.144], [4.898, 4.13, 8.962], [7.432, 1.23, 10.333], [6.743, 2.852, 5.84], [3.355, 4.049, 6.423], [8.443, 4.586, 12.243], [0.94, 9.397, 7.673], [4.732, 4.597, 5.735], [8.635, 9.6, 5.822], [7.595, 8.38, 9.766], [4.86, 9.665, 22.599], [8.192, 9.533, 18.882], [0.552, 2.69, 19.0], [6.024, 3.234, 19.014], [1.908, 6.255, 20.218], [7.629, 0.918, 24.358], [2.331, 9.663, 22.392], [1.089, 2.665, 23.981], [7.629, 7.921, 24.37], [0.253, 10.011, 17.807], [7.629, 4.414, 24.365], [5.186, 4.419, 24.407], [4.611, 1.17, 18.834], [5.185, 7.913, 24.41], [4.864, 2.667, 22.594], [8.978, 7.915, 20.76], [8.754, 0.789, 20.733], [6.37, 7.77, 20.487], [0.83, 4.588, 20.727], [3.529, 7.888, 20.681], [6.334, 2.666, 23.987], [10.107, 9.664, 22.602], [4.918, 7.531, 19.057], [3.984, 4.481, 16.856], [7.666, 2.478, 20.261], [5.187, 0.917, 24.41], [7.58, 6.174, 22.409], [6.332, 9.665, 23.99], [6.963, 4.047, 16.133], [3.449, 6.148, 18.86], [7.62, 3.938, 13.966], [1.084, 6.166, 23.983], [1.98, 2.943, 20.425], [2.594, 9.735, 20.188], [3.553, 0.963, 20.783], [3.746, 7.915, 22.878], [6.328, 6.166, 23.99], [9.329, 4.376, 14.922], [4.926, 3.178, 14.145], [8.993, 7.917, 22.892], [3.423, 4.429, 20.768], [7.579, 9.667, 22.405], [7.792, 6.34, 20.241], [4.863, 6.167, 22.59], [10.441, 4.419, 24.412], [1.064, 5.681, 18.442], [2.382, 7.918, 24.356], [2.882, 0.122, 18.342], [10.109, 6.169, 22.597], [1.252, 1.388, 17.754], [10.012, 9.576, 19.763], [3.205, 2.671, 18.84], [3.749, 4.416, 22.875], [4.904, 1.754, 16.877], [1.496, 10.022, 15.519], [2.336, 2.668, 22.392], [8.576, 5.695, 18.392], [2.382, 4.412, 24.35], [6.939, 9.725, 20.329], [3.751, 0.916, 22.876], [8.997, 4.417, 22.89], [10.442, 0.917, 24.41], [10.112, 2.669, 22.598], [1.087, 9.663, 23.982], [2.352, 3.716, 14.085], [8.999, 0.916, 22.887], [2.382, 0.913, 24.346], [6.126, 5.751, 18.997], [2.494, 6.115, 16.973], [2.333, 6.172, 22.397], [10.44, 7.914, 24.414], [7.584, 2.671, 22.404], [4.363, 4.368, 18.985], [3.108, 6.534, 15.082], [8.483, 3.054, 18.485], [6.197, 1.106, 20.229], [7.24, 4.343, 17.871], [8.289, 9.002, 15.876], [0.858, 2.919, 11.421], [2.143, 2.508, 16.311], [10.527, 2.113, 13.726], [3.336, 1.236, 14.42], [5.615, 7.829, 14.533], [0.662, 7.082, 13.875], [3.982, 2.92, 15.812], [7.725, 1.958, 13.498], [0.462, 3.203, 15.145], [1.975, 8.019, 17.203], [9.1, 10.175, 14.549], [1.057, 8.233, 20.031], [10.13, 4.427, 19.03], [1.051, 5.167, 15.74], [8.452, 4.419, 20.745], [4.76, 7.551, 17.09], [9.848, 8.47, 13.358], [0.501, 4.902, 12.452], [5.071, 9.606, 19.257], [9.199, 7.161, 11.817], [10.275, 2.124, 16.455], [9.852, 6.34, 15.295], [3.68, 2.434, 12.796], [2.028, 5.803, 13.825], [9.076, 0.752, 13.077], [0.956, 0.438, 20.186], [9.674, 1.757, 11.352]]}, "run_times": ["melt and quench of 2 cells with the learned potential PET-MAD, 64 runs (177 atoms): 2,523 to 6,088 s each on 4 vCPUs (AMD EPYC, Intel Xeon).", "r²SCAN relaxation, 128 runs (177 atoms): 108 to 919 s each on 16 vCPUs (AMD EPYC, Intel Xeon).", "HSE06 single point, 4 runs (177 atoms): 481 to 632 s each on 16 vCPUs (AMD EPYC)."]}